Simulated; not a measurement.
{"formula": "CaPtGe", "space_group": "P2_1/c", "property": "plasma frequency and Fermi velocity", "method": {"name": "r²SCAN", "program": "The DFT code and BoltzTraP2 26.3.1", "known_error": "In our tests on 28 metals, its plasma frequencies missed the measured ones by 13% in the median and were mostly too high, most of all in the magnets Fe and FeSn, at 1.7 and 2.6 times the measured."}, "notes": ["BoltzTraP2 interpolated the bands from 248 irreducible k-points. The sums over the Fermi surface are at 300 K, without spin–orbit coupling. The plasma frequency is Drude's, unscreened. All electrons are taken to have one mean free path λ, which isn't calculated. Correlations that make electrons heavier are left out."], "structure": {"cell": {"a": 6.054, "b": 5.937, "c": 7.863, "beta": 118.13}, "sites": [["Ca", "4e", 0.2068, 0.132, 0.3871], ["Pt", "4e", 0.3781, 0.6015, 0.3096], ["Ge", "4e", 0.2277, 0.6261, 0.5507]], "relaxed_in": "r²SCAN", "starting_structure": "a calculated one from the Alexandria database"}, "values": {"plasma_frequency_eV": 2.69, "rms_fermi_velocity_1e5_m_per_s": 5.3, "resistivity_times_mean_free_path_1e-16_ohm_m2": 37.7, "lowest_plasma_frequency_eV": 2.09, "highest_plasma_frequency_eV": 3.12, "resistivity_times_mean_free_path_along_best_axis_1e-16_ohm_m2": 30.6, "resistivity_times_mean_free_path_along_worst_axis_1e-16_ohm_m2": 59.2}, "ground_state": {"method": "r²SCAN", "program": "dft", "energy_above_hull_meV_per_atom": 7, "magnetic_order": "none"}, "notes_on_the_results": {"notes": ["The plasma frequency is 3.12 eV at 16° from a, 2.76 along b and 2.09 at 16° from the normal to the ab plane, with a root mean square of 2.69. On their own k-mesh, these sums have 0.20 states per eV and atom at the Fermi level.", "The resistivity times λ is 30.6 × 10⁻¹⁶ Ω m² at 14° from a, 33.2 along b and 59.2 at 14° from the normal to the ab plane, with a harmonic mean of 37.7.", "The remaining notes are on the crystal's structure and ground state.", "The crystal lies 7 meV per atom above another structure of this formula, a measured one (COD 1527356) in space group Pnma."]}, "run_times": {"this_property": ["r²SCAN single point with band energies, 3 runs (12 atoms, 200 k-points): from 14 s (bands at 93 k-points) to 46 s (bands at 320 k-points) on 16 vCPUs (Intel Xeon), summing to 83 s.", "BoltzTraP2, band interpolation and Boltzmann transport, 2 runs (12 atoms, 4 bands): 3 s (248 irreducible k-points) and 4 s (93 irreducible k-points) on 4 vCPUs (Intel Xeon).", "Together these used 23 vCPU-minutes."]}}